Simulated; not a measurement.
{"formula": "ReHCl6", "space_group": "P-1", "property": "effective masses", "method": {"name": "r²SCAN+rVV10 without spin–orbit coupling or phonons, as the bare bands' conductivity masses, averaged over each edge's carriers at 300 K", "program": "The DFT code and BoltzTraP2 26.3.1", "known_error": "We have no test on magnets or on bands as narrow as its holes', whose masses depend strongly on the functional, and whose real carriers often hop as small polarons."}, "notes": ["A carrier's mass is the harmonic mean over directions.", "The distance to the next band is the least at one k-point, among the states within 0.1 eV of the edge.", "Spin–orbit coupling on its heavy atoms can change the masses markedly.", "The moments are held in their order, which a real crystal may have lost at 300 K. Another order, even of nearly the same energy, can halve or double a heavy mass.", "Values are capped at 50 mₑ. A heavier mass is only rough, and the interpolation's noise can make it far too light.", "The remaining notes are on the crystal's structure and ground state.", "Without a U, the gap in r²SCAN+rVV10 of a compound with moments on an open d shell can be several times too narrow.", "The magnetic orders were compared without spin–orbit coupling, which is strong on Re, and can change which is lowest.", "r²SCAN+rVV10 can choose the wrong magnetic order, or give one to a crystal that really has none."], "caution": "Some of these results are doubtful; see the notes after them.", "structure": {"cell": {"a": 6.106, "b": 6.087, "c": 6.422, "alpha": 64.27, "beta": 65.58, "gamma": 59.19}, "sites": [["Re", "1a", 0, 0, 0], ["H", "1d", 0.5, 0, 0], ["Cl", "2i", 0.0923, 0.7722, 0.7501], ["Cl", "2i", 0.2275, 0.6124, 0.2448], ["Cl", "2i", 0.396, 0.0727, 0.7842]], "relaxed_in": "r²SCAN+rVV10", "starting_structure": "a calculated one from the Alexandria database"}, "values": {"electron_mass_mₑ": 2.3, "electron_masses_by_direction_mₑ": {"along c": 0.82, "along [1−10]": 11, "at 8° from [11−1]": "over 50"}, "electron_density_of_states_mass_mₑ": 5.8, "effective_density_of_conduction_states_at_300_K_per_cm3": 3.5e+20, "distance_to_the_next_conduction_band_of_its_spin_eV": 0.62, "hole_mass_mₑ": 6.4, "hole_masses_by_direction_mₑ": {"at 17° from b": 4.5, "at 20° from a": 5.8, "at 16° from the normal to the ab plane": 13}, "hole_density_of_states_mass_mₑ": 6.2, "effective_density_of_valence_states_at_300_K_per_cm3": 3.9e+20, "distance_to_the_next_valence_band_of_its_spin_eV": 0.02}, "ground_state": {"method": "r²SCAN+rVV10", "program": "dft", "energy_above_hull_meV_per_atom": 15, "magnetic_order": "antiferromagnetic"}, "notes_on_the_results": {"notes": ["Electrons: 0.82 mₑ along c, 11.2 along [1−10] and 130 at 8° from [11−1], with a harmonic mean of 2.28. Their density-of-states mass, with all bands and valleys, is 5.79 mₑ. At the edge's own wavevector, the next band of its spin lies 0.67 eV higher. Among the states within 0.1 eV of the edge, that vertical distance falls to about 0.62 eV.", "The gap of these bands, 0.35 eV, is well under HSE06's, 1.27, so their edges may be other states than the real ones, or have other shapes.", "The magnetic cell is twice as large as the crystal's primitive cell. That folds the bands, so the next band can be the same one, brought from another wavevector."]}, "run_times": {"this_property": ["r²SCAN+rVV10 single point with band energies, 6 runs (16 atoms, 105 k-points, spin-polarised): from 20 s (bands at 1 k-point) to 96 s (bands at 320 k-points) on 16 vCPUs (Intel Xeon), summing to 6.3 min.", "BoltzTraP2, band interpolation and Boltzmann transport (16 atoms, 6 bands, 623 irreducible k-points): 8 s on 4 vCPUs (AMD EPYC).", "Together these used 1.7 vCPU-hours."]}}